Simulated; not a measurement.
{"property": "core-level binding energies and their shifts (XPS)", "surface": "β-Si₃N₄(0001) with 6.0 NH₂ and 6.0 NH per nm²", "species": "benzotriazole (benzotriazole), adsorbed whole. No atom of it is within bonding distance of the surface. It donates 1 hydrogen bond and accepts 1 hydrogen bond.", "structure_from": "r²SCAN+rVV10 in our DFT code relaxed it, after a search with a learned potential. It's the lowest structure found in which the adsorbate stays whole, and its reactions, which may lead lower, weren't searched for. In that functional it lies at -0.79 eV from the clean slab and the free adsorbate.", "series": ["Core levels after adsorption of aromatic rings on β-Si₃N₄(0001) with 6.0 NH₂ and 6.0 NH per nm², changing the ring", "Core levels after adsorption of benzotriazole on the metals, nitrides and oxides that meet in selective deposition, changing the surface"], "slab": "The slab was cut from the bulk crystal, with five atomic planes. Its lowest layers are held at the bulk's places, and their cut bonds are capped with H. Its top was annealed with the learned potential PET-MAD-S 1.6, and r²SCAN+rVV10 then chose among several forms. Here its cell has 45 Si, 72 N, 50 H and 6 C in all, on 1.50 nm², which makes 0.67 of the added species per nm². The crystal's own narrow channels run straight through the slab, to its held back.", "definition": "A binding energy is the energy that takes one electron out of that atom's core shell, with the other electrons relaxed and the nuclei held, as in the main line of an X-ray photoelectron spectrum (XPS). It counts from the clean face's vacuum level, with the substrate's own lines held where they are on the clean face, as spectra are aligned in practice. A measured spectrum counts from the sample's Fermi level, and so lies several eV lower, so it's the distances between the lines here, the substrate's included, that compare with one. A shift is this line less the other, so that a positive one is a higher binding energy. Its initial-state part is the change in the depth of the shell's Kohn–Sham level without a hole, and its final-state part is the rest, which is negative where the hole is better screened. Satellites, multiplets and vibrations are left out.", "method": "Plane-wave PAW DFT in VASP 6.6.1, in r²SCAN, HSE06 and PBEsol, all on that one structure, with a cutoff of 450 eV, real-space projectors, Gaussian smearing of 0.05 eV, the Γ point, and the Coulomb kernel cut off across the vacuum. The PAW files are Si_GW, N_GW, H and C. Each energy is the difference of two self-consistent total energies, with and without the hole (ΔSCF). The hole is spherical and has no spin, and the rest of the core is frozen. The runs have no spin. The electron leaves the slab. Our own classical correction turns the thin slab, with a hole in every cell, into a thick solid with one hole. It treats the hole as a charge in a layered dielectric (after Komsa and Pasquarello, Phys. Rev. Lett. 110, 095505, 2013), whose permittivity is the slab's own answer to a field in r²SCAN. With a hole the bands' fillings are held, with few or no empty bands, so VASP's warnings of too few bands and of their order are expected. The energy is minimised until a step gains under 3 meV, or for at most 16 steps (twice, if those still gain over 30), in PBEsol from the ground state's orbitals, and then in each other functional from the last one's. That aims at the state which grows out of the ground state, though where the hole pulls an empty level down, electrons can drift into it. Charges are Bader's, from critic2, and count the hole's own. They're only a rough guide to a shift, since a hole makes its atom's basin swell, and the border between two atoms of one element moves easily. So a species' gain of Bader electrons overstates what the hole draws from the slab, most of all where its atom is bonded to the surface. A bond here is a distance within about 0.4 Å of the sum of two covalent radii.", "scale": "The calculation gives only differences, so each functional is made to match one measured line of each element, which no shift depends on: N 1s at 405.52 eV in NH3 gas (as given by Jana and Herbert, 2023); C 1s at 290.84 eV in CH4 gas (as given by Wang and Chong, 2025); Si 2p3/2 at 107.1 eV in SiH4 gas (our estimate from the 107.3 eV that Ozaki et al., 2016 give for Si 2p, which we take for the doublet's centre).", "known_errors": "Our lab check was on OH, water and small molecules on oxides, half of them on TiO₂. r²SCAN missed 14 measured shifts between two lines of one element in one sample by 0.30 eV on average, or 11% of their mean size (HSE06 by 0.31 eV and PBEsol by 0.29 eV), and by 1.1 at most, and had the right sign in 14 of the 14 of 0.2 eV or more. It missed 4 distances between lines of unlike elements by 0.34 eV on average, or 0.16% (HSE06 by 0.26 eV and PBEsol by 0.53 eV), and by 0.5 at most. That met our own marks. It had no case like this one, with such a species on this sort of substrate, so these values' errors may be larger. On the molecules by which we chose the PAW files, r²SCAN's shifts differed on average from those of all-electron PySCF, whose whole core relaxes, by 0.04 eV for N (1%; 8 molecules; 0.02 eV in the final-state part alone), 0.05 eV for C (1%; 10 molecules; 0.03 eV in the final-state part alone) and 0.18 eV for Si (7%; 6 molecules; 0.11 eV in the final-state part alone). In tests on a few insulators and semiconductors, a line moved by 0.03 eV on average and 0.16 at most with the holes twice as far apart, at the same coverage (21 holes, in PBEsol); by 0.03 eV on average and 0.10 at most with a thicker slab (9 holes, in PBEsol); by 0.01 eV on average and 0.08 at most with a finer k-mesh (15 holes, in PBEsol); by 0.03 eV on average and 0.13 at most with a cutoff of 600 eV and exact projectors (9 holes, in r²SCAN). Between our thin slabs of one compound, the distance of the substrate's own lines from each other varies by up to about 0.4 eV (0.7 in SrTiO₃). No shift of a surface species from a free molecule was checked against measurements, and such a one also has the error of the face's vacuum level. The lines are for this coverage, and include the field of the species in the other cells. In three PBEsol tests outside metals, a quarter of the coverage moved a line by 0.14 to 0.37 eV, or 14 to 27% of the species' change to the vacuum level. A line also depends on its structure: bonds 0.02 Å shorter moved one molecule's Hf 4f by 0.22 eV.", "substrate": {"about": "Its own lines are of a hole on one atom near the clean slab's middle, which is only 4 Å under its outermost atoms, moved by their initial-state shifts to the mean of that element's atoms there.", "binding_energy_eV": {"Si 2p3/2": {"r²SCAN": 104.67, "HSE06": 104.68, "PBEsol": 104.55}, "N 1s": {"r²SCAN": 400.42, "HSE06": 400.44, "PBEsol": 400.55}}, "standard_deviation_of_those_atoms'_levels_in_r²SCAN_eV": {"Si": 0.05, "N": 0.1}, "electronic_permittivity_in_the_slab's_middle_in_r²SCAN": 4.1, "change_of_the_vacuum_level_from_the_clean_face's_in_r²SCAN_eV": 0.61}, "lines": [{"line": "N 1s", "atom": "N1", "which_is": "N in benzotriazole (which has no bond to the surface), bonded to H, N and C", "atoms_like_it_with_itself": 1, "bond_lengths_ang": {"H": [1.04], "N": [1.35], "C": [1.35]}, "hydrogen_bonds": ["donated to N, 1.83 Å from the H"], "height_over_the_clean_face's_outermost_heavy_atom_ang": 2.0, "binding_energy_eV": {"r²SCAN": 404.66, "HSE06": 404.73, "PBEsol": 404.68}, "shifts": [{"from": "the substrate's own line", "eV": {"r²SCAN": 4.24, "HSE06": 4.3, "PBEsol": 4.13}, "initial-state_part_in_r²SCAN_eV": 3.65, "final-state_part_in_r²SCAN_eV": 0.59}, {"from": "free benzotriazole's N bonded to H, C and N", "eV": {"r²SCAN": -2.26, "HSE06": -2.24, "PBEsol": -2.3}, "initial-state_part_in_r²SCAN_eV": -1.14, "final-state_part_in_r²SCAN_eV": -1.12}], "in_r²SCAN": {"bader_charge_without_and_with_the_hole_e": [-0.92, -0.95], "species'_gain_of_bader_electrons_with_the_hole": 0.12, "correction_for_the_hole's_images_already_included_eV": 2.5}}, {"line": "C 1s", "atom": "C2", "which_is": "C in benzotriazole (which has no bond to the surface), bonded to N and 2 C", "atoms_like_it_with_itself": 1, "bond_lengths_ang": {"N": [1.37], "C": [1.4, 1.41]}, "height_over_the_clean_face's_outermost_heavy_atom_ang": 3.3, "binding_energy_eV": {"r²SCAN": 289.6, "HSE06": 289.68, "PBEsol": 289.68}, "shifts": [{"from": "free benzotriazole's C bonded to N and 2 C (the one at 291.17 eV in r²SCAN, 1.38, 1.40 and 1.41 Å from its heavy neighbours)", "eV": {"r²SCAN": -1.57, "HSE06": -1.56, "PBEsol": -1.6}, "initial-state_part_in_r²SCAN_eV": -0.7, "final-state_part_in_r²SCAN_eV": -0.87}], "in_r²SCAN": {"bader_charge_without_and_with_the_hole_e": [0.43, -0.84], "species'_gain_of_bader_electrons_with_the_hole": 0.08, "correction_for_the_hole's_images_already_included_eV": 2.57}}, {"line": "C 1s", "atom": "C3", "which_is": "C in benzotriazole (which has no bond to the surface), bonded to N and 2 C", "atoms_like_it_with_itself": 1, "bond_lengths_ang": {"N": [1.35], "C": [1.39, 1.41]}, "height_over_the_clean_face's_outermost_heavy_atom_ang": 2.5, "binding_energy_eV": {"r²SCAN": 290.02, "HSE06": 290.11, "PBEsol": 290.07}, "shifts": [{"from": "free benzotriazole's C bonded to N and 2 C (the one at 291.79 eV in r²SCAN, 1.36, 1.39 and 1.41 Å from its heavy neighbours)", "eV": {"r²SCAN": -1.77, "HSE06": -1.77, "PBEsol": -1.8}, "initial-state_part_in_r²SCAN_eV": -0.87, "final-state_part_in_r²SCAN_eV": -0.9}], "in_r²SCAN": {"bader_charge_without_and_with_the_hole_e": [0.39, -0.8], "species'_gain_of_bader_electrons_with_the_hole": 0.08, "correction_for_the_hole's_images_already_included_eV": 2.54}}, {"line": "N 1s", "atom": "N4", "which_is": "N in benzotriazole (which has no bond to the surface), bonded to 2 N", "atoms_like_it_with_itself": 1, "bond_lengths_ang": {"N": [1.3, 1.35]}, "hydrogen_bonds": ["accepted from N, 2.23 Å from the H"], "height_over_the_clean_face's_outermost_heavy_atom_ang": 2.4, "binding_energy_eV": {"r²SCAN": 404.47, "HSE06": 404.61, "PBEsol": 404.52}, "shifts": [{"from": "the substrate's own line", "eV": {"r²SCAN": 4.05, "HSE06": 4.18, "PBEsol": 3.97}, "initial-state_part_in_r²SCAN_eV": 3.52, "final-state_part_in_r²SCAN_eV": 0.53}, {"from": "free benzotriazole's N bonded to 2 N", "eV": {"r²SCAN": -1.69, "HSE06": -1.69, "PBEsol": -1.71}, "initial-state_part_in_r²SCAN_eV": -0.72, "final-state_part_in_r²SCAN_eV": -0.97}], "in_r²SCAN": {"bader_charge_without_and_with_the_hole_e": [-0.09, -0.37], "species'_gain_of_bader_electrons_with_the_hole": 0.09, "correction_for_the_hole's_images_already_included_eV": 2.53}}, {"line": "N 1s", "atom": "N5", "which_is": "N in benzotriazole (which has no bond to the surface), bonded to N and C", "atoms_like_it_with_itself": 1, "bond_lengths_ang": {"N": [1.3], "C": [1.37]}, "height_over_the_clean_face's_outermost_heavy_atom_ang": 3.2, "doubt": "Its energy was slow to settle, probably as electrons drifted into a level that the hole pulls down. So every functional's value may include some or all of that transfer, and a measured line may be split, or lie higher. ", "binding_energy_eV": {"r²SCAN": 403.5, "HSE06": 403.63, "PBEsol": 403.55}, "shifts": [{"from": "the substrate's own line", "eV": {"r²SCAN": 3.08, "HSE06": 3.2, "PBEsol": 3.0}, "initial-state_part_in_r²SCAN_eV": 2.37, "final-state_part_in_r²SCAN_eV": 0.71}, {"from": "free benzotriazole's N bonded to N and C", "eV": {"r²SCAN": -1.68, "HSE06": -1.68, "PBEsol": -1.71}, "initial-state_part_in_r²SCAN_eV": -0.71, "final-state_part_in_r²SCAN_eV": -0.97}], "in_r²SCAN": {"bader_charge_without_and_with_the_hole_e": [-0.59, -0.72], "species'_gain_of_bader_electrons_with_the_hole": 0.11, "correction_for_the_hole's_images_already_included_eV": 2.54}}, {"line": "C 1s", "atom": "C6", "which_is": "C in benzotriazole (which has no bond to the surface), bonded to H and 2 C", "atoms_like_it_with_itself": 4, "bond_lengths_ang": {"H": [1.08], "C": [1.38, 1.4]}, "height_over_the_clean_face's_outermost_heavy_atom_ang": 4.0, "binding_energy_eV": {"r²SCAN": 289.09, "HSE06": 289.16, "PBEsol": 289.14}, "shifts": [{"from": "free benzotriazole's C bonded to H and 2 C (the mean of 4 such atoms, at 290.61 eV in r²SCAN, which lie from 290.48 to 290.77)", "eV": {"r²SCAN": -1.52, "HSE06": -1.49, "PBEsol": -1.55}, "initial-state_part_in_r²SCAN_eV": -0.66, "final-state_part_in_r²SCAN_eV": -0.86}], "in_r²SCAN": {"bader_charge_without_and_with_the_hole_e": [-0.04, -1.23], "species'_gain_of_bader_electrons_with_the_hole": 0.09, "range_of_the_like_atoms'_initial-state_shifts_from_this_one_eV": [-0.08, 0.02], "correction_for_the_hole's_images_already_included_eV": 2.61}}], "agreement_of_the_functionals": {"shifts_whose_sign_they_agree_on": 9, "shifts_whose_sign_they_disagree_on": 0, "their_mean_span": "0.09 eV, or 4% of the shifts' mean size"}, "clean_face's_top_atoms'_binding_energies_in_r²SCAN_eV": ["N bonded to 2 H and Si, 0.0 Å deep: 402.16", "N bonded to H and 2 Si, 1.5 Å deep: 400.95", "N bonded to 3 Si, 1.2 Å deep: 400.59", "N bonded to 3 Si, 2.9 Å deep: 400.64"], "structure": {"about": "In Å, with z along the outward normal. The atoms with lines are numbered, and the rest of the species and the slab's nearest atoms follow.", "cell_ang": [[13.158, 0.0, 0.0], [-6.579, 11.395, 0.0], [0.0, 0.0, 24.0]], "atoms": ["N1 0.00 0.00 0.00", "C2 -0.94 1.44 1.34", "C3 0.21 1.22 0.55", "N4 -1.18 -0.50 0.42", "N5 -1.75 0.34 1.22", "C6 -1.10 2.63 2.04", "C -0.11 3.58 1.92", "C 1.04 3.35 1.12", "C 1.22 2.17 0.43", "H -0.20 4.52 2.44", "H 1.80 4.12 1.06", "H 2.08 2.00 -0.21", "H 0.53 -0.51 -0.74", "H -1.98 2.80 2.65", "N 1.32 -1.64 -1.94", "H 1.27 -2.34 -1.20", "H -2.47 -1.46 -1.13", "H -0.27 0.17 -2.75", "H 2.98 3.26 -1.90", "H 4.17 2.37 -1.15", "H 2.30 -1.37 -2.04", "N 3.62 2.49 -1.99", "H -1.00 3.10 -1.17", "H -1.46 1.63 -1.80", "H 0.77 5.76 -1.14", "H 1.03 2.98 -2.80", "N -1.05 2.53 -2.00", "N -2.98 -1.35 -2.00", "H 2.98 0.51 -2.82", "N -0.95 0.08 -3.50", "Si 0.77 -2.43 -3.42", "H -3.66 -0.61 -1.90"]}, "run_times": ["the ground state of a slab in VASP, in PBEsol and then r²SCAN and then HSE06, with its answer to a field (173 atoms): 1,399 s on 16 vCPUs (AMD EPYC).", "a core hole of a slab in VASP, in PBEsol and then r²SCAN and then HSE06, 6 runs (173 atoms): 846 to 1,617 s each on 16 vCPUs (AMD EPYC, Intel Xeon)."]}